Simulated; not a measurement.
{"formula": "BaYCuSe3", "space_group": "Cmcm", "property": "surface energy and band edges", "of": {"face": "(0 1 0)", "termination": "half a plane of Ba, with half a plane of Ba at 0.10 Å and 2 Se at 1.65 Å beneath it as cut"}, "method": {"name": "r²SCAN+rVV10 on a slab, with HSE06 for the band edges that are marked so", "program": "dft", "known_error": "In our tests on ten faces, ionisation energies were on average 0.4 eV off in HSE06 and 0.8 in r²SCAN, and up to 1.1 and 1.7 too low (MgO), and seven faces' affinities 0.3 and 0.4 eV off on average, and up to 0.9 and 1.2; the surface energy is untested."}, "notes": ["The cut isn't flat, but goes round some atoms.", "The cut breaks 18.2 Ba–Se (3.23 to 3.65 Å) bonds per nm², for the two new faces together.", "The slab is bare and stoichiometric. A learned potential (PET-OMat) chose its cut and starting positions, from which r²SCAN+rVV10 relaxed it, with its middle held. A reconstruction may have been missed.", "The remaining notes are on the crystal's structure and ground state.", "r²SCAN+rVV10 puts Cu's and Ag's filled d levels too high, so such a compound's gap is typically 0.6 to 1.1 eV too narrow, and can close."], "structure": {"cell": {"a": 4.147, "b": 13.908, "c": 10.593}, "sites": [["Ba", "4c", 0, 0.2538, 0.25], ["Y", "4a", 0, 0, 0], ["Cu", "4c", 0, 0.533, 0.25], ["Se", "4c", 0, 0.9321, 0.25], ["Se", "8f", 0, 0.3649, 0.5617]], "relaxed_in": "r²SCAN+rVV10", "starting_structure": "a calculated one from the Materials Project", "slab": {"atoms": 72, "thickness_A": 20.9, "surface_cell": {"a": 8.29, "b": 10.59, "gamma": 90.0}}}, "values": {"surface_energy_J_per_m2": 0.74, "ionisation_energy_eV": 2.23, "electron_affinity_eV": 1.04, "ionisation_energy_hse06_eV": 2.63, "electron_affinity_hse06_eV": 0.86, "gap_at_face_eV": 1.19, "tensile_surface_stress_averaged_over_directions_N_per_m": -0.1, "outer_atoms_move_out_from_slab_middle_A": {"Ba": -0.47}}, "ground_state": {"method": "r²SCAN+rVV10", "program": "dft", "energy_above_hull_meV_per_atom": 0, "magnetic_order": "none"}, "notes_on_the_results": {"notes": ["Another cut of this face gives 0.82 J/m²."]}, "run_times": {"this_property": ["The learned potential PET-OMat, first guess at the structure, which DFT may not use (12 atoms): 10 s on 4 vCPUs (AMD EPYC).", "The learned potential PET-OMat, screening and relaxations of candidate slabs, 3 runs (at most 128 atoms): from 36 s (1 face) to 2.9 min (13 faces) on 16 vCPUs, summing to 4.4 min.", "r²SCAN+rVV10 relaxation in a fixed cell, 8 runs (cell with vacuum): from 95 s (24 atoms, 8 k-points, 4 steps) to 26 min (72 atoms, 4 k-points, 6 steps) on 16 vCPUs, summing to 90 min.", "r²SCAN+rVV10 single point, 12 runs: from 29 s (24 atoms, 24 k-points) to 6.3 min (60 atoms, 14 k-points, cell with vacuum) on 16 vCPUs, summing to 31 min.", "r²SCAN+rVV10 single point, 5 runs: from 24 s (12 atoms, 48 k-points) to 2.2 min (24 atoms, 8 k-points, cell with vacuum) on 4 vCPUs, summing to 5.0 min.", "r²SCAN+rVV10 single point with band energies, 4 runs (cell with vacuum): from 2.9 min (36 atoms, 21 k-points, bands at 21 k-points) to 26 min (72 atoms, 6 k-points, bands at 12 k-points) on 16 vCPUs (AMD EPYC), summing to 66 min.", "r²SCAN+rVV10 single point with band energies, 2 runs (12 atoms, bands at 1 k-point): 21 s (24 k-points) and 37 s (81 k-points) on 4 vCPUs (AMD EPYC).", "HSE06 single point with band energies (12 atoms, 81 k-points, bands at 2 k-points): 3.4 min on 16 vCPUs (AMD EPYC).", "HSE06 single point, 2 runs (48 atoms, 4 k-points, cell with vacuum): 30 min to 2.1 h each on 32 vCPUs (AMD EPYC).", "HSE06 single point, 2 runs (cell with vacuum): 14 min (24 atoms, 8 k-points) and 64 min (36 atoms, 4 k-points) on 16 vCPUs (AMD EPYC).", "Together these used 156 vCPU-hours.", "These runs were for 4 cuts of its faces together."]}}